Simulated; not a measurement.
{"formula": "ZrFeAs", "space_group": "I4/mmm", "property": "magnetic ground state among collinear orders", "method": {"name": "r²SCAN", "program": "dft", "known_error": "On metals of V to Ni other than oxides and halides in our tests, it told rightly whether a magnet has a net moment or is an antiferromagnet in 82 of 96, made strong magnets' net moments 14% too large on average, and gave moments to 13 of 22 that have no magnetic order. Its competing phases and elements may have used any of our builds. Put on one zero, their energies agreed within 0.13 meV per atom in nine of ten, but about one magnetic run in fifty ended in another state."}, "notes": ["The moments are spins alone, and a site's is that within a sphere whose radius is about 0.4 of its atom's shortest bond.", "Moments that are too large can reverse the polarisation's sign, as they do in iron.", "r²SCAN puts the magnetic metals Cr, Fe and Co too low in energy beside many of their compounds, so one that has been made can seem unstable, most of all where that element is among its competing phases.", "In our tests r²SCAN made most magnetic metals' net moments too large, a few by over half. A weak moment can be several times too large, and even a large one may not be real.", "In square sheets of Fe in tetrahedra, r²SCAN gives moments that are too large, and often a gap. Real crystals with such sheets are mostly metals, with smaller moments or, as in FeSe and LiFeAs, no magnetic order."], "caution": "Some of these results are doubtful; see the notes after them.", "structure": {"cell": {"a": 3.782, "c": 13.623}, "sites": [["Zr", "4e", 0, 0, 0.1678], ["Fe", "4c", 0, 0.5, 0], ["As", "4e", 0, 0, 0.3715]], "relaxed_in": "r²SCAN", "starting_structure": "a calculated one from the Alexandria database"}, "values": {"magnetic_order": "ferromagnetic", "kind_of_order_is_decided_in_this_method": false, "net_moment_μB_per_formula_unit": 2.45, "magnetisation_T": 0.59, "site_moments_μB": {"Zr": -0.1, "Fe": 2.69}, "spin_polarisation_at_fermi_level_percent": -6, "list_of_orders": [{"order": "parallel spins", "energy_meV_per_magnetic_atom": 0}, {"order": "spins opposed in none of the Fe–Fe pairs at 2.67 Å and all at 6.81 Å", "energy_meV_per_magnetic_atom": 1.0}, {"order": "spins opposed in 1/4 of the Fe–Fe pairs at 2.67 Å and all at 6.81 Å", "energy_meV_per_magnetic_atom": 64}, {"order": "spins opposed in half of the Fe–Fe pairs at 2.67 Å and all at 6.81 Å", "energy_meV_per_magnetic_atom": 106}, {"order": "spins opposed in all of the Fe–Fe pairs at 2.67 Å and none at 6.81 Å", "energy_meV_per_magnetic_atom": 231}]}, "ground_state": {"method": "r²SCAN", "program": "dft", "energy_above_hull_meV_per_atom": 75}, "notes_on_the_results": {"notes": ["By their coarse meshes of k-points, the list's energies can be several meV off.", "The polarisation is averaged over about 0.1 eV, and is negative since it favours the minority spin.", "The magnetic order is undecided, since the lowest states are too close to rank with confidence. One of them has opposed spins and no net moment, and the values are for another.", "This is the lowest state found from ten collinear starts. The list's distances and energies, per Fe, are from rougher runs with fewer k-points, on the structure relaxed from parallel spins. With the full k-points, and relaxed only where that promised a gain, the best other state lies 0.3 meV per Fe higher. The list leaves out further states, from +112 up."]}}